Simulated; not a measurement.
{"material": "AlN with Gd on 8.33% of the cation sites, as a (0001) film at -1% biaxial strain", "wanted": "its permittivity, stiffness and piezoelectric constants", "series": ["AlN with 4 X on cation sites, in a cell of 48 formula units, as a film at -1% strain: the element X changes", "AlN with 4 Gd on cation sites, in a cell of 48 formula units, as a film: the strain changes", "AlN with n Gd on cation sites, in a cell of 48 formula units, as a film at -1% strain: the number n changes"], "method": "Plane-wave PAW DFT in our DFT code, at 0 K, in a neutral periodic cell of 48 formula units, Al44Gd4N48, with a smooth cutoff centred at 570 eV (510 in HSE06). Structures were searched with the learned potential PET-MAD, and relaxed on the forces of r²SCAN+rVV10. The cations are in one fixed quasi-random arrangement. The film is a bulk cell with no surfaces, whose plane is held at this strain from the same composition's stress-free wurtzite phase (positive is tensile). Its height is free. The 4f shell of Gd is held in the core. Values in r²SCAN, PBEsol and LDA are each relaxed again in that functional, on its own lattice. Gaps are between the last filled and the first empty level on four k-points that include Γ, after a search for lower electronic states, and HSE06's are on the r²SCAN+rVV10 structures. Optical permittivities and Born charges are by perturbation theory, on k-points that our DFT code refines. The ions' harmonic response, the stiffness and the Berry phases are by finite differences on the k-point (¼, ¼, ¼).", "definitions": "Permittivities are relative and at fixed strain, stiffnesses are at fixed field, and piezoelectric constants are the proper ones. All are those of one domain, with no part from moving walls, hopping defects or a change of phase. Axis 3 is c, from a cation to the anion that it bonds along c, and the tensors are averaged about it. d33f = e33/C33 and e31f = e31 − e33·C13/C33 are a clamped film's, kt² = e33²/(e33² + ε₀·ε33·C33), and the sound speed is the longitudinal one at open circuit. Stiffnesses are the slopes of the stress in the strained state, and C13 is that of σ3. The effective polar frequency is that at which one vibration with all the Born charges' strength would give the ions' part of the permittivity. The shifts are means along axis 3, for a field or a strain along it, and linearity is tested only there. Coordinations are Hoppe's effective ones.", "known_errors": ["Mean errors of r²SCAN+rVV10 against measurements at room temperature, with marks that were set beforehand: undoped wurtzites' stiffness, 5% on 15 values (mark 10%); undoped wurtzites' piezoelectric constants, 17% on 6 values (mark 20%); undoped wurtzites' static permittivity, 8% on 5 values (mark 15%); AlScN's stiffness, 5% on 14 values (mark 10%) and 8% on 6 changes with doping (mark 50%); AlScN's piezoelectric constants e, 10% on 11 values (mark 20%) and 22% on 2 changes with doping (mark 50%); AlScN's piezoelectric constants d, 13% on 7 values (mark 30%); d33 in wurtzite alloys other than AlScN, 57% on 4 values (mark 30%), which misses; their gain in d33, 37% on 6 changes with doping (mark 50%); AlN alloys' coupling, 36% on 7 values (mark 30%) and 65% on 2 changes with doping (mark 50%), which misses; AlN alloys' sound speed, 6% on 5 values (mark 7%) and 20% on 3 changes with doping (mark 50%); AlN alloys' static permittivity, 19% on 8 values (mark 20%); wurtzites' optical permittivity, 12% on 11 values (mark 10%) and 37% on 5 changes with doping (mark 50%), which misses.", "For AlN and its alloys alone, the sizes were off by these amounts: static permittivity −35 to +15% (9 values); constants e −13 to +24% (14 values); constants d −22 to +28% (9 values); coupling −4 to +94% (7 values); stiffness −16 to +14% (19 values); optical permittivity −6 to −3% (3 values).", "Most alloys' measured values are films' or resonators', and laboratories differ by up to about half, so that error may not all be the method's. Strained films, GaN's piezoelectric constants and hosts other than AlN, GaN and ZnO weren't checked against measurements.", "Against denser k-meshes, in three alloys, the semilocal permittivities, stiffnesses and e33 moved by 0.2% at most, and the shears' e by under 2%.", "In 8 polar cells VASP, along our DFT code's patterns of shifts, differed on average by 12.6% in the ions' part of ε33, 1.2% in e33 and 0.3% in C33.", "In 12 nitride alloys, the standard deviation between two or three quasi-random arrangements was 0 to 8% in e33, 1 to 12% in d33f and 0 to 5% in ε33."], "phases": {"wurtzite": {"static_permittivity_33": {"r²SCAN+rVV10": 10.08, "r²SCAN": 10.11, "PBEsol": 10.73, "LDA": 10.47}, "static_permittivity_11": {"r²SCAN+rVV10": 8.43, "r²SCAN": 8.45, "PBEsol": 8.96, "LDA": 8.78}, "optical_permittivity_33": {"r²SCAN+rVV10": 4.69, "r²SCAN": 4.67, "PBEsol": 5.11, "LDA": 5.02}, "optical_permittivity_11": {"r²SCAN+rVV10": 4.51, "r²SCAN": 4.49, "PBEsol": 4.91, "LDA": 4.83}, "e33_C_per_m2": {"r²SCAN+rVV10": 1.42, "r²SCAN": 1.37, "PBEsol": 1.5, "LDA": 1.56}, "e31_C_per_m2": {"r²SCAN+rVV10": -0.68, "r²SCAN": -0.66, "PBEsol": -0.71, "LDA": -0.74}, "e15_C_per_m2": {"r²SCAN+rVV10": -0.42, "r²SCAN": -0.41, "PBEsol": -0.44, "LDA": -0.46}, "d33f_pm_per_V": {"r²SCAN+rVV10": 3.97, "r²SCAN": 3.86, "PBEsol": 4.54, "LDA": 4.52}, "e31f_C_per_m2": {"r²SCAN+rVV10": -1.15, "r²SCAN": -1.11, "PBEsol": -1.24, "LDA": -1.29}, "thickness_coupling_kt2_percent": {"r²SCAN+rVV10": 5.9, "r²SCAN": 5.6, "PBEsol": 6.7, "LDA": 7.1}, "C33_GPa": {"r²SCAN+rVV10": 357, "r²SCAN": 356, "PBEsol": 329, "LDA": 345}, "C11_GPa": {"r²SCAN+rVV10": 369, "r²SCAN": 368, "PBEsol": 343, "LDA": 359}, "C12_GPa": {"r²SCAN+rVV10": 152, "r²SCAN": 149, "PBEsol": 147, "LDA": 155}, "C13_GPa": {"r²SCAN+rVV10": 118, "r²SCAN": 115, "PBEsol": 117, "LDA": 123}, "C44_GPa": {"r²SCAN+rVV10": 102, "r²SCAN": 102, "PBEsol": 93, "LDA": 96}, "sound_speed_along_c_km_per_s": {"r²SCAN+rVV10": 9.76, "r²SCAN": 9.74, "PBEsol": 9.44, "LDA": 9.57}, "gap_eV": {"r²SCAN+rVV10": 4.13, "r²SCAN": 4.15, "PBEsol": 3.45, "LDA": 3.66, "HSE06": 4.9}, "lattice_constants_A": {"r²SCAN+rVV10": [3.137, 5.069], "r²SCAN": [3.141, 5.076], "PBEsol": [3.144, 5.076], "LDA": [3.12, 5.036]}, "what_explains_them_in_r²SCAN+rVV10": {"c_over_a": 1.616, "mean_u": 0.3807, "least_and_most_buckling_of_a_column_A": [0.42, 0.68], "volume_per_cation_site_A3": 21.6, "density_g_per_cm3": 3.985, "by_element": {"Al": {"coordination": 4.0, "bond_A": 1.891, "bader_charge_e": 2.5, "born_charge_11_33_e": [2.56, 2.7], "shift_against_N_pm_per_MV_per_cm": 0.22, "shift_against_N_pm_per_percent_of_strain": 0.79}, "Gd": {"coordination": 4.0, "bond_A": 2.207, "bader_charge_e": 1.86, "born_charge_11_33_e": [3.2, 3.32], "shift_against_N_pm_per_MV_per_cm": 0.33, "shift_against_N_pm_per_percent_of_strain": 2.59}, "N": {"coordination": 3.8, "bond_A": 1.898, "bader_charge_e": -2.44, "born_charge_11_33_e": [-2.61, -2.75]}}, "mean_stress_in_the_plane_GPa": -4.3, "effective_polar_frequency_11_33_per_cm": [646, 580], "ions'_part_of_the_permittivity_33": {"linear": 5.39, "between fields of ±1 MV/cm": 5.38}, "with_the_ions_clamped": {"e33_C_per_m2": -0.54, "C33_GPa": 455}, "ions'_part_of_e33_C_per_m2": {"linear": 1.95, "between strains of ±0.5%": 1.96}}}}, "changes": {"from": "AlN with Gd on 8.33% of the cation sites, as a (0001) film at 0% biaxial strain", "the wurtzite phase's static permittivity along c": {"r²SCAN+rVV10": -0.22, "r²SCAN": -0.22, "PBEsol": -0.27, "LDA": -0.26, "methods_agree_on_the_sign": "yes"}, "the wurtzite phase's e33, in C/m²": {"r²SCAN+rVV10": -0.19, "r²SCAN": -0.19, "PBEsol": -0.21, "LDA": -0.21, "methods_agree_on_the_sign": "yes"}, "the wurtzite phase's d33 with its plane clamped, in pm/V": {"r²SCAN+rVV10": -0.85, "r²SCAN": -0.83, "PBEsol": -1.02, "LDA": -1.0, "methods_agree_on_the_sign": "yes"}, "the wurtzite phase's thickness coupling kt², in %": {"r²SCAN+rVV10": -2.0, "r²SCAN": -1.8, "PBEsol": -2.2, "LDA": -2.2, "methods_agree_on_the_sign": "yes"}, "the wurtzite phase's C33, in GPa": {"r²SCAN+rVV10": 23, "r²SCAN": 22, "PBEsol": 22, "LDA": 24, "methods_agree_on_the_sign": "yes"}}, "r²SCAN+rVV10_structure_of_the_wurtzite_phase": {"cell_A": [[9.411, 0.0, 0.0], [0.0, 10.867, 0.0], [0.0, 0.0, 10.139]], "fractional_positions": {"Al": "0.9983 0.0028 0.0001; 0.1644 0.2508 0.9988; 0.0017 0.1673 0.2500; 0.1569 0.4151 0.2456; 0.9931 0.9990 0.4998; 0.1585 0.2523 0.4987; 0.9994 0.1669 0.7488; 0.1606 0.4181 0.7558; 0.9975 0.5011 0.9998; 0.1635 0.7497 0.0012; 0.0033 0.6679 0.2494; 0.1590 0.9163 0.2440; 0.9920 0.4979 0.5010; 0.1579 0.7547 0.4992; 0.0015 0.6651 0.7499; 0.1606 0.9154 0.7584; 0.3319 0.0005 0.0010; 0.5008 0.2460 0.0085; 0.3290 0.1732 0.2454; 0.5080 0.4073 0.2458; 0.5081 0.2441 0.4915; 0.3300 0.1596 0.7553; 0.3299 0.5029 0.0114; 0.4956 0.7528 0.9935; 0.3277 0.6802 0.2471; 0.5014 0.9212 0.2420; 0.5065 0.7545 0.5090; 0.3260 0.6725 0.7547; 0.5013 0.9168 0.7580; 0.6692 0.0010 0.9987; 0.8338 0.2492 0.9992; 0.6713 0.1628 0.2492; 0.8374 0.4100 0.2511; 0.6761 0.9956 0.4982; 0.8334 0.2480 0.4987; 0.6683 0.1571 0.7465; 0.8397 0.4149 0.7515; 0.6705 0.4968 0.0036; 0.8393 0.7538 0.9951; 0.8401 0.9216 0.2486; 0.6798 0.4973 0.5059; 0.8369 0.7504 0.5086; 0.6723 0.6698 0.7505; 0.8364 0.9173 0.7508", "Gd": "0.3349 0.0001 0.4946; 0.4997 0.4078 0.7537; 0.3307 0.5027 0.4815; 0.6656 0.6717 0.2505", "N": "0.0004 0.0064 0.1862; 0.1634 0.2519 0.1845; 0.9980 0.1629 0.4402; 0.1352 0.4068 0.4281; 0.0003 0.0016 0.6897; 0.1676 0.2507 0.6910; 0.9997 0.1675 0.9368; 0.1654 0.4177 0.9456; 0.9958 0.5026 0.1869; 0.1626 0.7507 0.1866; 0.9975 0.6628 0.4407; 0.1391 0.9100 0.4280; 0.9999 0.4990 0.6902; 0.1622 0.7542 0.6895; 0.0010 0.6653 0.9368; 0.1631 0.9164 0.9464; 0.3293 0.0043 0.1962; 0.5025 0.2415 0.1926; 0.3298 0.1952 0.4282; 0.5311 0.4058 0.4366; 0.3288 0.9933 0.7157; 0.4976 0.2166 0.6752; 0.3331 0.1690 0.9437; 0.4965 0.4160 0.9717; 0.3327 0.5031 0.2074; 0.4766 0.7646 0.1738; 0.3343 0.7017 0.4330; 0.5296 0.9061 0.4261; 0.3114 0.5119 0.7001; 0.4984 0.7508 0.6985; 0.3296 0.6672 0.9423; 0.5019 0.9203 0.9432; 0.6713 0.9995 0.1855; 0.8364 0.2462 0.1886; 0.6730 0.1592 0.4367; 0.8348 0.4126 0.4392; 0.6691 0.9926 0.6885; 0.8314 0.2485 0.6888; 0.6660 0.1678 0.9370; 0.8346 0.4145 0.9387; 0.6734 0.4794 0.1854; 0.8578 0.7639 0.1792; 0.6694 0.6645 0.4700; 0.8356 0.9123 0.4387; 0.6891 0.5079 0.6907; 0.8391 0.7531 0.6959; 0.6677 0.6668 0.9457; 0.8343 0.9199 0.9371"}}, "run_times": ["one phase's search with PET-MAD, and its r²SCAN+rVV10 relaxations in our DFT code (96 atoms): 149 s on 4 vCPUs (AMD EPYC).", "one phase's search with PET-MAD, and its r²SCAN+rVV10 relaxations in our DFT code (96 atoms): 120 s on 8 vCPUs (AMD EPYC).", "one phase's r²SCAN+rVV10 relaxations in our DFT code as a clamped film, with starts and steps from PET-MAD (96 atoms): 98 s on 8 vCPUs (AMD EPYC).", "r²SCAN+rVV10 relaxations and responses to fields and strains, for 1 phase, in our DFT code (96 atoms): 686 s on 16 vCPUs (Intel Xeon).", "the phases relaxed again in r²SCAN, in our DFT code, with steps from PET-MAD (96 atoms): 50 s on 8 vCPUs (AMD EPYC).", "r²SCAN relaxations and responses to fields and strains, for 1 phase, in our DFT code (96 atoms): 259 s on 16 vCPUs (AMD EPYC).", "the phases relaxed again in PBEsol, in our DFT code, with steps from PET-MAD (96 atoms): 32 s on 8 vCPUs (AMD EPYC).", "PBEsol relaxations and responses to fields and strains, for 1 phase, in our DFT code (96 atoms): 273 s on 16 vCPUs (AMD EPYC).", "the phases relaxed again in LDA, in our DFT code, with steps from PET-MAD (96 atoms): 63 s on 8 vCPUs (AMD EPYC).", "LDA relaxations and responses to fields and strains, for 1 phase, in our DFT code (96 atoms): 228 s on 16 vCPUs (AMD EPYC).", "HSE06 single points in our DFT code, with a search for lower electronic states (96 atoms): 11 s on one H200."]}